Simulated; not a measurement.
{"formula": "TiPd9Sb2", "space_group": "P4/mmm", "property": "plasma frequency and Fermi velocity", "method": {"name": "r²SCAN", "program": "The DFT code and BoltzTraP2 26.3.1", "known_error": "In our tests on 28 metals, its plasma frequencies missed the measured ones by 13% in the median and were mostly too high, most of all in the magnets Fe and FeSn, at 1.7 and 2.6 times the measured."}, "notes": ["BoltzTraP2 interpolated the bands from 702 irreducible k-points. The sums over the Fermi surface are at 300 K, without spin–orbit coupling. The plasma frequency is Drude's, unscreened. All electrons are taken to have one mean free path λ, which isn't calculated. Correlations that make electrons heavier are left out."], "structure": {"cell": {"a": 3.979, "c": 11.937}, "sites": [["Ti", "1a", 0, 0, 0], ["Pd", "1c", 0.5, 0.5, 0], ["Pd", "2e", 0, 0.5, 0.5], ["Pd", "2h", 0.5, 0.5, 0.3294], ["Pd", "4i", 0, 0.5, 0.1569], ["Sb", "2g", 0, 0, 0.331]], "relaxed_in": "r²SCAN", "starting_structure": "a calculated one from the Alexandria database"}, "values": {"plasma_frequency_eV": 3.08, "rms_fermi_velocity_1e5_m_per_s": 3.04, "resistivity_times_mean_free_path_1e-16_ohm_m2": 17.1, "lowest_plasma_frequency_eV": 2.37, "highest_plasma_frequency_eV": 3.38, "resistivity_times_mean_free_path_along_best_axis_1e-16_ohm_m2": 14.3, "resistivity_times_mean_free_path_along_worst_axis_1e-16_ohm_m2": 28.2}, "ground_state": {"method": "r²SCAN", "program": "dft", "energy_above_hull_meV_per_atom": 49, "magnetic_order": "none"}, "notes_on_the_results": {"notes": ["The plasma frequency is 3.38 eV in the ab plane and 2.37 along c, with a root mean square of 3.08. On their own k-mesh, these sums have 0.62 states per eV and atom at the Fermi level.", "The resistivity times λ is 14.3 × 10⁻¹⁶ Ω m² in the ab plane and 28.2 along c, with a harmonic mean of 17.1."]}, "run_times": {"this_property": ["r²SCAN single point with band energies (12 atoms, 256 k-points, bands at 50 k-points): 52 s on 4 vCPUs (Intel Xeon).", "r²SCAN single point with band energies, 6 runs (12 atoms, 256 k-points): from 10 s (bands at 270 k-points) to 26 s (bands at 126 k-points) on 16 vCPUs, summing to 2.0 min.", "BoltzTraP2, band interpolation and Boltzmann transport, 4 runs (12 atoms, 7 bands): from 2 s (50 irreducible k-points) to 7 s (702 irreducible k-points) on 4 vCPUs (Intel Xeon), summing to 16 s.", "Together these used 36 vCPU-minutes."]}}